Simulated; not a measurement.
{"formula": "Ce3OsI3", "space_group": "P2_1/m", "property": "band gap", "method": {"name": "HSE06, without phonons or spin–orbit coupling", "program": "dft", "known_error": "In our tests HSE06 gave no result for about one crystal in 500."}, "notes": ["The remaining notes are on the crystal's structure and ground state.", "r²SCAN leaves the 4f electron of trivalent Ce at the Fermi level, which can make an insulator a metal. A partly filled 4f shell has several states in r²SCAN, and a calculation can end in one that is up to 0.1 eV per atom above the lowest.", "The ground state's band edges weren't searched for again with spin–orbit coupling, so its gap with that may be too wide. The ground state's two gaps alone don't show whether spin–orbit coupling has inverted the bands.", "Beside the open 4f shell of trivalent Ce, Eu or Yb, the gap in r²SCAN+rVV10 usually opens at the 4f levels, and was 4 to 8 times too narrow in our tests on five oxides.", "r²SCAN+rVV10 can choose the wrong magnetic order, or give one to a crystal that really has none."], "caution": "The crystal's structure or ground state is in some doubt; see the notes after the results.", "values": {"band_gap_eV": null}, "structure": {"cell": {"a": 9.199, "b": 4.311, "c": 12.33, "beta": 93.32}, "sites": [["Ce", "2e", 0.0959, 0.25, 0.394], ["Ce", "2e", 0.118, 0.25, 0.8355], ["Ce", "2e", 0.6845, 0.25, 0.3782], ["Os", "2e", 0.1128, 0.25, 0.6244], ["I", "2e", 0.1413, 0.25, 0.1189], ["I", "2e", 0.6081, 0.25, 0.6382], ["I", "2e", 0.6233, 0.25, 0.117]], "relaxed_in": "r²SCAN+rVV10", "starting_structure": "a guess, made by putting other elements into another crystal's structure, and relaxing or resizing it with learned potentials"}, "ground_state": {"method": "r²SCAN+rVV10", "program": "dft", "energy_above_hull_meV_per_atom": 0, "band_gap_eV": 0.19, "band_gap_with_spin_orbit_eV": 0.1, "magnetic_order": "antiferromagnetic"}, "notes_on_the_results": {"notes": ["HSE06 gave no result. The electrons did not reach self-consistency.", "The remaining notes are on the crystal's structure and ground state.", "Learned potentials relaxed some other structures of this formula and put them higher, and DFT didn't calculate them, so one may still be lower.", "In its magnetic order, a distortion strains the crystal by up to 0.5% and shifts atoms by up to 0.04 Å, which is averaged out in the structure that is given."]}, "run_times": {"this_property": ["HSE06 single point with band energies, with its SCF unconverged, 4 runs (28 atoms, 6 k-points, bands at 9 k-points, spin-polarised): 6.2 to 20 min each on 32 vCPUs, summing to 44 min.", "PBEsol+U single point, with its SCF unconverged, 2 runs (28 atoms, 4 k-points, spin-polarised): 9.7 to 18 min each on 16 vCPUs (Intel Xeon).", "PBEsol+U single point, 2 runs (28 atoms, 4 k-points, spin-polarised): 7.7 to 37 min each on 16 vCPUs (Intel Xeon).", "PBEsol+U search for the lowest filling of the orbitals (28 atoms, 4 k-points, spin-polarised, light settings): 28 min on 16 vCPUs (Intel Xeon).", "Together these used 51 vCPU-hours."]}}